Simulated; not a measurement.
{"subject": "Segregation of Ta in place of W to the (103)[010] symmetric tilt boundary of WSi2 (C11b)", "series": ["Guests in place of W at the (103)[010] symmetric tilt boundary of WSi2 (C11b), in which the guest changes", "Ta in place of W at the grain boundaries of WSi2 (C11b), in which the boundary changes"], "method": "Plane-wave PAW r²SCAN, at a cutoff of 330 eV, with no spin–orbit coupling, zero-point energy or entropy. The periodic cell has 210 sites and one guest for every 1.00 nm² of the boundary, 10.1 Å from its images. Its size is fixed, and its second boundary, whose atoms are held, is 14.2 Å away. The learned potential PET-MAD proposed forms at the boundary from 24 starts. r²SCAN relaxed 2 of those forms, mostly the likeliest to be lowest. The perfect crystal, in a cell of 81 sites, was searched likewise. Throughout, the perfect crystal included, the guest replaces one W atom. It may prefer another sort of site, which isn't compared here. A guest beside a vacancy wasn't tried, and a large one may lie lower there. Relaxations ran to 0.015 eV/Å, looser than the program's default, on 4 k-points with a Gaussian smearing of 0.25 eV. Each energy is a single point on 19 k-points, at a smearing of 0.15 eV, with a search for lower electronic states, extrapolated to no smearing. In those the program solves a few k-points and interpolates to the rest, which isn't its default, and the search's trials take a coarser mesh. The other cells' meshes are about as dense. The other methods are such single points on r²SCAN's lowest structures, scaled to their own volume of WSi2: PBEsol (330 eV, lengths × 0.9988) and RPBE (330 eV, lengths × 1.011). Neighbours are an element's atoms up to 1.25 times as far as its nearest. A segregation energy is a form's energy less that of the guest's lowest form in the perfect crystal, so a negative one means that the boundary binds it. The perfect crystal's lowest form was also relaxed in r²SCAN in a cell of 432 sites. That changes its lowest energy by -0.05 eV in r²SCAN, -0.04 eV in PBEsol and -0.04 eV in RPBE, and the segregation energies count from there. Whether the guest would dissolve or precipitate isn't tested.", "known_errors": "In our tests on 6 cases in conducting compounds, twice the area moved the lowest segregation energy by 0.03 eV on average (3% of the mean size, and at most 0.05 eV), and the change in the work of separation by 0.02 eV on average (2% of the mean size, and at most 0.03 eV). Harder searches on other potentials found a form over 0.05 eV lower, in the bulk or at the boundary, in 1 of 20 random cases, and on the faces in 1 of 20. The wider cells were of NiAl, RuAl and TiN, the searches were in those, ZrN and TaN, and neither had a silicide or an antisite. In MoSi2 and WSi2 a defect's energy can converge slowly with the cell's size. So a weak binding's sign may differ at a lower coverage. ", "lab_check": "Too few measurements could be compared to pass or fail our segregation energies in conducting compounds. Against the only one, a loosely measured free energy in NiAl, r²SCAN bound the guest too strongly, by 438% of the measured size.", "clean_boundary": {"method": "r²SCAN", "crystal": "C11b", "disorientation_deg": 78.16, "energy_J_m2": 0.89, "excess_volume_A": 0.03, "work_of_separation_J_m2": 4.23, "roomiest_hole_radius_A": 1.75, "roomiest_hole_radius_in_the_bulk_A": 1.74, "repeat_in_coincidence_cells": 1, "found_by": "A search of 1,704 trials on interatomic potentials, ranked by the learned PET-MAD, varied the grains' slide, the boundary's number of atoms and its repeat, at the crystal's composition. r²SCAN relaxed the lowest candidates, and this is the lowest of those that ended soundly, or the simplest that ties with it."}, "in_the_perfect_crystal": [{"form": "in place of W", "r²SCAN": {"site_without_the_guest": {"neighbours": "10 Si at a mean 2.61 Å and 4 W at a mean 3.21 Å", "Voronoi_volume_A3": 13.4}, "guest_to_neighbours_A": {"Si": [2.61, 2.61, 2.62, 2.62, 2.62, 2.62, 2.62, 2.62, 2.62, 2.62], "W": [3.22, 3.22, 3.22, 3.22]}, "guest_Voronoi_volume_A3": 13.5, "largest_move_of_the_host_A": 0.01, "guest_Bader_charge_e": 0.81}}], "at_the_boundary": [{"form": "in place of W, 2.0 Å from the plane", "such_places_per_nm2": 10.05, "r²SCAN": {"site_without_the_guest": {"neighbours": "10 Si at a mean 2.62 Å and 4 W at a mean 3.21 Å", "Voronoi_volume_A3": 13.5}, "guest_to_neighbours_A": {"Si": [2.61, 2.62, 2.62, 2.62, 2.62, 2.63, 2.63, 2.66, 2.66, 2.66], "W": [3.2, 3.24, 3.24, 3.24]}, "guest_Voronoi_volume_A3": 13.7, "largest_move_of_the_host_A": 0.06, "guest_Bader_charge_e": 0.84, "segregation_energy_eV": -0.1}}, {"form": "in place of W, on the plane", "such_places_per_nm2": 5.02, "r²SCAN": {"site_without_the_guest": {"neighbours": "10 Si at a mean 2.61 Å and 4 W at a mean 3.22 Å", "Voronoi_volume_A3": 13.3}, "guest_to_neighbours_A": {"Si": [2.59, 2.59, 2.61, 2.61, 2.63, 2.63, 2.63, 2.63, 2.63, 2.63], "W": [3.22, 3.22, 3.22, 3.22]}, "guest_Voronoi_volume_A3": 13.5, "largest_move_of_the_host_A": 0.03, "guest_Bader_charge_e": 0.79, "segregation_energy_eV": -0.01}}], "lowest_form": {"segregation_energy_eV": {"r²SCAN": -0.1, "PBEsol": -0.09, "RPBE": -0.06}, "agreement": "The methods agree on the sign. In r²SCAN, PBEsol and RPBE the boundary binds the guest. They span 0.04 eV, or 40% of the largest."}, "cohesion": {"method": "The cell is parted at the weakest cut that was found for the clean boundary (others may be as weak) by 13 Å of vacuum, with a dipole correction, and relaxed. The change in the work of separation is the guest's energy on the faces less that in its lowest form at the boundary (Rice and Wang's measure), so a positive one strengthens it and a negative one embrittles it. This is ideal brittle parting, with no plasticity, and it matters only as far as the guest gathers there. r²SCAN relaxed 2 of the potential's forms on the faces.", "lab_check": "Too few measurements could be compared to pass or fail our changes to cohesion in conducting compounds. r²SCAN had the right sign for 0 of 2 guests that mechanical tests find to strengthen NiAl's boundaries, or for 2 of 2 with the guest left where the cut finds it. No other compound was checked.", "with_the_guest_in_its_lowest_form_on_or_just_under_either_face": {"form": "in place of W, in the outermost plane of a face that ends in Si and W", "r²SCAN": {"site_without_the_guest": {"neighbours": "7 Si at a mean 2.54 Å and 3 W at a mean 3.19 Å"}, "guest_to_neighbours_A": {"Si": [2.6, 2.61, 2.62, 2.62, 2.63, 2.65, 2.65], "W": [3.21, 3.21, 3.21]}, "largest_move_of_the_host_A": 0.09, "guest_Bader_charge_e": 0.91, "change_in_work_function_eV": -0.11, "segregation_energy_eV": -0.37}, "change_in_work_of_separation_eV_per_guest": {"r²SCAN": -0.26, "PBEsol": -0.24, "RPBE": -0.24}, "at_this_coverage": {"r²SCAN": {"J_m2": -0.04, "percent_of_the_clean_work": -1.0}}, "agreement": "The methods agree on the sign. In r²SCAN, PBEsol and RPBE it lowers the work of separation of the boundary. They span 0.02 eV, or 8% of the largest."}, "with_the_guest_left_where_that_cut_finds_it": "the same form"}, "structure": {"about": "The lowest form at the boundary, relaxed in r²SCAN, in Å, from the guest outwards. The boundary is normal to z.", "cell": [[8.029, -6.199, 0.0], [8.029, 6.199, 0.0], [0.0, 0.0, 28.349]], "atoms": "Ta 0.00 0.00 0.00; Si 0.00 1.68 2.00; Si 1.63 -0.47 2.00; Si -1.63 -0.47 2.00; Si 1.62 2.07 -0.05; Si -1.62 2.07 -0.05; Si 1.62 -2.07 -0.05; Si -1.62 -2.07 -0.05; Si 0.00 -1.65 -2.08; Si 1.61 0.43 -2.07; Si -1.61 0.43 -2.07; W 0.00 -2.50 1.99; W -3.24 0.00 -0.09; W 3.24 0.00 -0.09; W 0.00 2.49 -2.08; W 0.00 0.00 4.07; Si 3.21 1.67 1.97; Si -3.21 1.67 1.97; Si 0.00 4.14 -0.05; Si 0.00 -4.14 -0.05; Si 3.21 -1.66 -2.09; Si -3.21 -1.66 -2.09; Si 0.00 0.84 -4.11; W 1.61 3.73 1.98; W -1.61 3.73 1.98; W 3.22 -2.49 1.98; W -3.22 -2.49 1.98; W 1.61 -3.72 -2.08; W -1.61 -3.72 -2.08; W 3.21 2.49 -2.08; W -3.21 2.49 -2.08; W 1.60 -1.22 -4.11; W -1.60 -1.22 -4.11; Si 1.60 2.06 4.00; Si -1.60 2.06 4.00; Si 1.60 -2.07 4.01; Si -1.60 -2.07 4.01; W -3.20 0.00 4.01; W 3.20 0.00 4.01; Si 1.60 -4.54 1.98; Si -1.60 -4.54 1.98; Si 4.82 -0.46 1.97; Si -4.82 -0.46 1.97; Si 4.82 2.06 -0.05; Si -4.82 2.06 -0.05; Si 4.82 -2.06 -0.06; Si 0.00 -3.28 -4.09; Si -4.82 -2.06 -0.06; Si 1.61 4.54 -2.09; Si -1.61 4.54 -2.09; Si 4.82 0.42 -2.08; Si -4.82 0.42 -2.08; Si -1.61 2.92 -4.09; Si 1.61 2.92 -4.09; Si 3.21 0.84 -4.11; Si -3.21 0.84 -4.11; Si 0.00 4.14 4.01; Si 0.00 -4.15 4.01; Si 0.00 5.74 1.98; Si 0.00 -5.77 -2.08; Si -3.21 -3.28 -4.09; Si 3.21 -3.28 -4.09; Si 0.00 -0.79 -6.11; Si 1.60 0.43 6.03; Si -1.60 0.43 6.03; Si 0.00 -1.66 6.05; W -6.43 0.00 -0.07; W 6.43 0.00 -0.07; W -4.82 -1.22 -4.11; W 4.82 -1.22 -4.11; W 0.00 4.98 -4.10; W -1.61 1.27 -6.13; W 1.61 1.27 -6.13; W 0.00 2.49 6.04; Si 4.82 2.06 4.00; Si -4.82 2.06 4.00; Si 4.82 -2.06 4.01; Si -4.82 -2.06 4.01; Si -3.21 -0.79 -6.12; Si 3.21 -0.79 -6.12; Si -1.61 -2.87 -6.13; Si 1.61 -2.87 -6.13; Si 0.00 3.33 -6.13; Si 3.21 -1.66 6.04; Si -3.21 -1.66 6.04; W 1.61 -3.72 6.04; W -1.61 -3.72 6.04; W 3.21 2.48 6.03; W -3.21 2.48 6.03; W -6.42 0.00 4.02; W 6.42 0.00 4.02; Si 6.42 0.84 -4.11; Si -6.42 0.84 -4.11; Si -3.21 3.33 -6.14; Si 3.21 3.33 -6.14; Si 1.61 4.54 6.04; Si -1.61 4.54 6.04; Si 4.82 0.43 6.03; Si -4.82 0.43 6.03; W 0.00 -4.93 -6.12; W 4.82 1.27 -6.13; W -4.82 1.27 -6.13; Si 0.00 0.84 8.07; W 1.61 -1.22 8.06; W -1.61 -1.22 8.06; Si 0.00 1.70 -8.14; Si -1.61 -0.38 -8.15; Si 1.61 -0.38 -8.15; Si 0.00 -5.77 6.03; W 0.00 -2.44 -8.15; Si 0.00 -3.28 8.04; Si 1.61 2.92 8.04; Si -1.61 2.92 8.04; Si 3.21 0.84 8.06; Si -3.21 0.84 8.06; Si -6.42 -0.79 -6.12; Si 6.42 -0.79 -6.12; Si -3.21 1.70 -8.14; Si 3.21 1.70 -8.14; W -3.21 -2.44 -8.15; W 3.21 -2.44 -8.15; W 1.61 3.76 -8.15; W -1.61 3.76 -8.15; Si 3.21 -3.28 8.04; Si -3.21 -3.28 8.04; Si -1.61 -4.50 -8.14; Si 1.61 -4.50 -8.14; W 4.82 -1.22 8.05; W -4.82 -1.22 8.05; W 0.00 4.98 8.06; Si -4.82 -0.38 -8.15; Si 4.82 -0.38 -8.15; Si 0.00 5.82 -8.15; Si 0.00 -0.79 10.07; W 0.00 0.05 -10.16; W 1.61 1.27 10.08; W -1.61 1.27 10.08; Si 6.42 0.84 8.06; Si -6.42 0.84 8.06; Si -1.61 -2.01 -10.17; Si 1.61 -2.01 -10.17; Si -1.61 2.11 -10.17; Si 1.61 2.11 -10.17; Si 3.21 -0.79 10.07; Si -3.21 -0.79 10.07; Si 1.61 -2.87 10.09; Si -1.61 -2.87 10.09; Si 0.00 3.33 10.09; W -3.21 0.05 -10.16; W 3.21 0.05 -10.16; Si 0.00 -4.09 -10.17; Si 0.00 4.19 -10.17; Si 3.21 3.33 10.09; Si -3.21 3.33 10.09; W 0.00 -4.93 10.08; W 4.82 1.27 10.08; W -4.82 1.27 10.08; Si -4.82 -2.01 -10.17; Si 4.82 -2.01 -10.17; Si -4.82 2.11 -10.17; Si 4.82 2.11 -10.17; Si 6.42 -0.79 10.07; Si -6.42 -0.79 10.07; W -6.42 0.05 -10.16; W 6.42 0.05 -10.16; Si 0.00 1.70 12.09; Si 1.61 -0.38 12.10; Si -1.61 -0.38 12.10; Si 0.00 -1.62 -12.20; Si 1.61 0.51 -12.20; Si -1.61 0.51 -12.20; W 0.00 -2.44 12.10; W 0.00 2.53 -12.20; Si 3.21 1.70 12.09; Si -3.21 1.70 12.09; Si 3.21 -1.62 -12.20; Si -3.21 -1.62 -12.20; W 3.21 -2.44 12.10; W -3.21 -2.44 12.10; W 1.61 3.76 12.10; W -1.61 3.76 12.10; W 1.61 -3.67 -12.20; W -1.61 -3.67 -12.20; W 3.21 2.53 -12.20; W -3.21 2.53 -12.20; Si 1.61 -4.50 12.09; Si -1.61 -4.50 12.09; Si 4.82 -0.38 12.10; Si -4.82 -0.38 12.10; Si 4.82 0.51 -12.20; Si -4.82 0.51 -12.20; Si 1.61 4.58 -12.20; Si -1.61 4.58 -12.20; Si 0.00 5.82 12.10; Si 0.00 -5.69 -12.20; W 0.00 0.05 14.11; Si 1.61 -2.01 14.13; Si -1.61 -2.01 14.13; Si 1.61 2.11 14.12; Si -1.61 2.11 14.12; W 3.21 0.05 14.11; W -3.21 0.05 14.11; Si 0.00 -4.09 14.12; Si 0.00 4.19 14.13; Si 4.82 -2.01 14.13; Si -4.82 -2.01 14.13; Si 4.82 2.11 14.12; Si -4.82 2.11 14.12; W 6.42 0.05 14.11; W -6.42 0.05 14.11"}, "run_times": ["relaxations with the learned potential PET-MAD, which propose the guest's sites, 3 runs (81 to 210 atoms): 67 to 342 s each on 16 vCPUs (AMD EPYC, Intel Xeon).", "r²SCAN relaxation, 11 runs (81 to 210 atoms): 41 to 560 s each on 8 vCPUs (AMD EPYC, AMD EPYC 9755, Intel Xeon).", "r²SCAN single point, with a search for lower electronic states, in the DFT code, 4 runs (81 atoms): 193 to 264 s each on 8 vCPUs (AMD EPYC).", "PBEsol stresses of the perfect crystal, for its lattice, in the DFT code (3 atoms): 22 s on 16 vCPUs (AMD EPYC).", "PBEsol single point, with a search for lower electronic states, in the DFT code, 4 runs (81 atoms): 85 to 115 s each on 8 vCPUs (AMD EPYC).", "RPBE stresses of the perfect crystal, for its lattice, in the DFT code (3 atoms): 25 s on 16 vCPUs (AMD EPYC).", "RPBE single point, with a search for lower electronic states, in the DFT code, 4 runs (81 atoms): 89 to 165 s each on 8 vCPUs (AMD EPYC).", "r²SCAN single point, with a search for lower electronic states, in the DFT code, 4 runs (210 atoms): 480 to 1,102 s each on 16 vCPUs (AMD EPYC, Intel Xeon).", "PBEsol single point, with a search for lower electronic states, in the DFT code, 4 runs (210 to 432 atoms): 22 to 30 s each on one H100.", "PBEsol single point, with a search for lower electronic states, in the DFT code, 2 runs (210 atoms): 21 to 28 s each on one H200.", "RPBE single point, with a search for lower electronic states, in the DFT code, 4 runs (210 to 432 atoms): 23 to 39 s each on one H100.", "RPBE single point, with a search for lower electronic states, in the DFT code, 2 runs (210 atoms): 19 to 38 s each on one H200.", "r²SCAN single point, with a search for lower electronic states, in the DFT code (210 atoms): 44 s on one H200.", "r²SCAN relaxation (432 atoms): 13 s on one H100.", "r²SCAN single point, with a search for lower electronic states, in the DFT code, 2 runs (432 atoms): 51 to 53 s each on one H100."]}